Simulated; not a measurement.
{"formula": "Cu2ZnSi0.667Ge0.333Te4", "space_group": "I-42m", "property": "random alloy", "of": {"alloy": "Cu2ZnSi1-xGexTe4", "x": 0.333}, "method": {"name": "r²SCAN+rVV10 on a special quasirandom cell of 96 atoms, at 0 K and without the entropy of mixing; the gap is HSE06's without spin–orbit coupling, self-consistent on one k-point, plus what a dense mesh adds in the end members, and with degenerate band edges averaged", "program": "The DFT code, and icet 4.0 for the arrangement", "known_error": "In our tests on 80 compounds of Cu or Ag, HSE06 missed the measured gap by 0.35 eV on average, and was usually too narrow."}, "notes": ["The gap with spin–orbit coupling is HSE06's, less the 0.15 eV that the coupling takes from the end members' gaps in r²SCAN+rVV10, in proportion.", "In our tests two codes' mixing energies differed by up to 1.3 meV per atom, which here would be 0.05 eV in the interaction parameter.", "The cell holds only 4 Ge atoms, so it is a rough stand-in for a random alloy, above all for the bowing.", "The distances are means over each shared site's 4 nearest atoms.", "Coordinates of k are in the reciprocal axes of the conventional cell."], "structure": {"cell": {"a": 5.963, "c": 11.868}, "sites": [["Cu", "4d", 0, 0.5, 0.25], ["Zn", "2a", 0, 0, 0], [{"Si": 0.667, "Ge": 0.333}, "2b", 0, 0, 0.5], ["Te", "8i", 0.2444, 0.2444, 0.3693]], "relaxed_in": "r²SCAN+rVV10", "starting_structure": "one between the relaxed Cu2ZnSiTe4 and Cu2ZnGeTe4, both begun in the structure of Cu2ZnSiTe4, which is a calculated one from the Materials Project"}, "values": {"band_gap_eV": 0.75, "band_gap_with_spin_orbit_eV": 0.6, "gap_type": "indirect", "valence_top_at": "Γ", "conduction_bottom_at": "zone-boundary point k = (0.5, 0.5, 0)", "least_direct_gap_eV": 0.88, "bowing_at_this_x_eV": 0.31, "end_members_gaps_in_this_structure_eV": {"Cu2ZnSiTe4": 1.04, "Cu2ZnGeTe4": 0.39}, "mixing_energy_meV_per_atom": 0.3, "interaction_parameter_eV_per_shared_site": 0.011, "formation_energy_eV_per_atom": -0.205, "density_g_per_cm3": 5.87, "volume_Å3_per_atom": 26.38, "volume_above_vegards_law_percent": 0.0, "mean_nearest_neighbour_distances_Å": {"Si–Te": 2.56, "Ge–Te": 2.63}}, "ground_state": {"method": "r²SCAN+rVV10", "program": "dft", "energy_above_hull_meV_per_atom": 13}, "notes_on_the_results": {"notes": ["Among measured and predicted phases the hull is of Cu3GeTe4 (I-42m), Cu3SiTe4 (I-42m), ZnTe (F-43m), Si2Te3 (P1) and Cu4Si (P2_13), and lies 13 meV per atom below the end members in this structure, from which the mixing energy is taken.", "The structure is the supercell's average, in Cu2ZnSiTe4's symmetry, and the atoms lie up to 0.06 Å from its sites. A learned potential took the relaxation's first steps, and DFT finished it.", "The formation energy is relative to fcc Cu, hcp Zn, diamond Ge, diamond Si and trigonal Te."]}, "run_times": {"this_property": ["r²SCAN+rVV10 single point, 4 runs (8 atoms): from 8 s (75 k-points, spin-polarised) to 12 s (256 k-points) on 4 vCPUs (AMD EPYC), summing to 40 s.", "r²SCAN+rVV10 relaxation (8 atoms, 5×5×5 k-mesh, 5 steps): 19 s on 4 vCPUs (Intel Xeon Platinum 8375C).", "r²SCAN+rVV10 single point with band energies, 2 runs (8 atoms, 147 k-points): 13 s (bands at 7 k-points) and 21 s (bands at 70 k-points) on 4 vCPUs.", "r²SCAN+rVV10+SOC single point with band energies (8 atoms, 75 k-points, bands at 8 k-points): 35 s on 4 vCPUs (AMD EPYC).", "r²SCAN+rVV10+SOC single point with band energies (8 atoms, 75 k-points, with a search for the band edges over many further k-points): 22 s on 16 vCPUs (Intel Xeon).", "The learned potential PET-MAD, first guess at the structure, which DFT may not use (8 atoms): 11 s on 4 vCPUs (AMD EPYC).", "r²SCAN+rVV10 single point, 7 runs (8 atoms): from 10 s (147 k-points, light settings) to 21 s (432 k-points) on 4 vCPUs (AMD EPYC), summing to 1.7 min.", "r²SCAN+rVV10 relaxation, 2 runs: 10 s (8 atoms, 200 k-points, 5 steps) and 2.5 min (96 atoms, 2×2×2 k-mesh, 4 steps) on 16 vCPUs (AMD EPYC).", "r²SCAN+rVV10 single point with band energies, 3 runs: from 12 s (8 atoms, 200 k-points, bands at 112 k-points) to 50 s (96 atoms, 1 k-point, bands at 3 k-points) on 16 vCPUs (AMD EPYC), summing to 84 s.", "r²SCAN+rVV10 single point with band energies, 3 runs (8 atoms): from 8 s (12 k-points, bands at 3 k-points) to 16 s (200 k-points, bands at 14 k-points) on 4 vCPUs (AMD EPYC), summing to 34 s.", "The learned potential PET-MAD, relaxations of the shaken end members, with the choice of their supercell (96 atoms): 45 s on 4 vCPUs (AMD EPYC).", "HSE06 single point with band energies, 4 runs (8 atoms, bands at 3 k-points): from 20 s (12 k-points) to 24 s (75 k-points) on 16 vCPUs (AMD EPYC), summing to 88 s.", "icet and the learned potential PET-MAD, search for a special quasirandom structure, and its relaxation to start DFT from (96 atoms): 41 s on 4 vCPUs (AMD EPYC).", "r²SCAN+rVV10+SOC single point with band energies, 2 runs (8 atoms, 12 k-points, bands at 3 k-points): 22 s each on 4 vCPUs (AMD EPYC).", "HSE06 single point with unfolded bands (96 atoms, 1 k-point, bands at 2 k-points): 58 min on 32 vCPUs (AMD EPYC).", "Together these used 33 vCPU-hours.", "Of these, the runs added for a random alloy's supercell (methods run: r²SCAN+rVV10, a learned potential, HSE06, r²SCAN+rVV10+SOC) used 33 vCPU-hours.", "A calculation may also rest on runs that weren't added for it.", "Its runs, timed or not, include those on its pure end members."]}}